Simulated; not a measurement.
{"formula": "Y5Pt", "space_group": "C2/m", "property": "orbital make-up of the electronic states", "method": {"name": "r²SCAN, with Löwdin's projections of the states", "program": "our DFT code", "known_error": "In our tests on 61 crystals, our DFT code and VASP agreed within 0.05 eV on a centre and 1 point on a share nine times in ten, but another choice of orbitals often changes a share by 10 to 60% of itself, and typically moves a centre by 0.1 eV, or by 0.3 for an early metal's d and 0.7 for a metal's p."}, "notes": ["Our DFT code projects the states on free atoms' orbitals, made orthogonal by Löwdin's method, and our own script averages over energy, so counts and shares are approximate.", "A shell's centre is the mean energy of the middle 80% of its filled states, over all its element's atoms, and its marks are the means around their 10% and 90% points. Its count includes its share of the bonds, so a formally empty shell has one too.", "Energies are from the Fermi level, and states are counted down to −12 eV, or −17 for Y 4d. A shell may have gaps between its marks, so its centre is a mean and needn't be a level. Weight in a distant band can pull a mark far out, and the centre too.", "Densities of states are of both spins, and are converged to about 5%, except beside narrow peaks and in dips. Those at the Fermi level are averaged over about 0.1 eV, so beside a steep edge they take in its tail.", "The rest of the states lies in shells that aren't named, such as most elements' outer s, or in no orbital, as between the atoms. Most metals' empty p shells aren't projected on, so their neighbours' counts and shares take in part of that weight.", "The d shell of Y is wide enough to take in part of the neighbours' states, so its weight in the filled states and at the Fermi level can be too high.", "These states are calculated without spin–orbit coupling, which would split Pt 5d.", "The remaining notes are on the crystal's structure and ground state.", "r²SCAN can give a metal moments that are too large, or that the real one lacks, and can choose the wrong order."], "values": {"filled_shells": {"Y 4d": {"electrons_per_atom": 2.0, "centre_eV": -1.29, "lower_mark_eV": -3.7, "upper_mark_eV": -0.3}, "Pt 5d": {"electrons_per_atom": 9.0, "centre_eV": -3.68, "lower_mark_eV": -4.1, "upper_mark_eV": -2.8}}, "states_at_the_fermi_level_per_eV_per_atom": 0.74, "mean_states_per_eV_per_atom_in_ranges_from_the_fermi_level": {"−1.5 to 0 eV": 0.93, "−0.3 to 0 eV": 0.84, "0 to 0.3 eV": 0.97, "0 to 1.5 eV": 1.26}, "shares_at_the_fermi_level_percent": {"Y 4d": 80, "Pt 5d": 4, "the rest": 16}, "states_at_the_fermi_level_per_eV_per_atom_of_its_element": {"Y 4d": 0.71, "Pt 5d": 0.17}}, "structure": {"cell": {"a": 12.259, "b": 3.662, "c": 8.511, "beta": 112.56}, "sites": [["Y", "2a", 0, 0, 0], ["Y", "4i", 0.3311, 0, 0.21], ["Y", "4i", 0.3691, 0, 0.6256], ["Pt", "2c", 0, 0, 0.5]], "relaxed_in": "r²SCAN", "starting_structure": "a calculated one from the Alexandria database"}, "ground_state": {"method": "r²SCAN", "program": "our DFT code", "energy_above_hull_meV_per_atom": 99, "magnetic_order": "ferromagnetic"}, "notes_on_the_results": {"notes": ["Within 1.5 eV of the Fermi level the density of states, per eV and atom and averaged over about 0.1 eV, is highest (1.61) at +1.00 eV. Within 1.5 eV of the Fermi level it is lowest (0.65) at the lower end of that range."]}, "run_times": {"this_property": ["Our DFT code, r²SCAN single point with density of states (6 atoms, 500 k-points, 3,249-point k-mesh for the density of states, spin-polarised): 1.8 min on 16 vCPUs (AMD EPYC)."]}}